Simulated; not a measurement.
{"formula": "Ca2InRuO6", "space_group": "C2/m", "property": "Mössbauer parameters", "of": {"nucleus": "99Ru"}, "method": {"name": "r²SCAN", "program": "dft", "known_error": "In our tests its isomer shifts missed 11 measured ones by 0.06 mm/s on average, of a range of 1.9."}, "notes": ["The parameters are for atoms at rest. Velocities are for the γ ray of 89.4 keV. The coupling is eQVzz, for the excited level's tabulated quadrupole moment Q of +231 mb (Stone, IAEA, INDC(NDS)-0833, 2021).", "The hyperfine field rests on the calculated magnetic order, leaves out its orbital and dipolar parts, which can be as large, and isn't given as a value. In our tests on two oxides, with parallel spins, it was 0.9 and 2.9 times the measured one.", "The isomer shift is against Ru metal, from the density at the nucleus by a straight line that is fitted to the measured shifts of 11 sites. Four of those are complex ions, which we calculated in salts of our own choice. We haven't compared this nucleus's calculated couplings with measured ones.", "Spin–orbit coupling is left out, which can move the gradients at and beside In. In our tests it moved some heavy elements' by next to nothing, and Bi's in Bi₂Se₃ by over half.", "The gradients are those of the magnetic state, whose order, uneven filling of the orbitals or slight distortion can give a site a gradient or an asymmetry that the structure's symmetry forbids.", "The gradient at Ru depends on how its open d shell is filled, which spin–orbit coupling, left out here, can change. In our tests on four salts of Fe with nearly degenerate d orbitals, the splittings were mostly 1.6 to 3 times too large.", "The remaining notes are on the crystal's structure and ground state.", "r²SCAN can choose the wrong magnetic order, or give one to a crystal that really has none."], "caution": "The crystal's structure or ground state is in some doubt; see the notes after the results.", "values": {"sites": {"Ru": {"isomer_shift_mm_per_s": 0.06, "quadrupole_coupling_mm_per_s": -0.05, "Vzz_1e21_V_per_m2": -0.64, "asymmetry": 0.03, "Vzz_axis": "at 49° to its shortest bond (to O)", "contact_hyperfine_field_T": null}}}, "structure": {"cell": {"a": 9.55, "b": 5.582, "c": 5.591, "beta": 124.46}, "sites": [["Ca", "4i", 0.2475, 0, 0.725], ["In", "2a", 0, 0, 0], ["Ru", "2d", 0, 0.5, 0.5], ["O", "4i", 0.2659, 0, 0.1557], ["O", "8j", 0.0629, 0.2578, 0.3263]], "relaxed_in": "r²SCAN", "starting_structure": "a calculated one, made by putting other elements into a structure from the Materials Project or the Crystallography Open Database and relaxing it with the learned potential PET-OMat"}, "ground_state": {"method": "r²SCAN", "program": "dft", "energy_above_hull_meV_per_atom": 28, "magnetic_order": "antiferromagnetic"}, "notes_on_the_results": {"notes": ["At Ru the calculation gives a contact hyperfine field of size 50.3 T.", "By Löwdin's projections, Ru's d orbitals hold 5.93 electrons, and dxy + dx²−y² − (dxz + dyz)/2 − dz² is 0.00, with z along the axis of Vzz. These counts move charge from anions to cations, so they compare only between sites with like neighbours, and to about 0.03 electron. A positive imbalance makes Vzz more positive, but uneven p orbitals, which aren't counted, often outweigh it.", "The remaining notes are on the crystal's structure and ground state.", "Without a U, the gap in r²SCAN of a compound with moments on an open d shell can be several times too narrow.", "The ground state leaves out spin–orbit coupling, which is strong on Ru, and can change or remove the moments, and with them the order and any gap."]}, "run_times": {"this_property": ["r²SCAN single point with electric field gradients (20 atoms, 192 k-points, spin-polarised): 47 s on 16 vCPUs (AMD EPYC).", "r²SCAN single point (20 atoms, 192 k-points, spin-polarised): 69 s on 16 vCPUs (AMD EPYC).", "Together these used 31 vCPU-minutes."]}}